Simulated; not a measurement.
{"formula": "NaFeS2", "space_group": "C2/m", "property": "magnetic ground state among collinear orders", "method": {"name": "r²SCAN+rVV10", "program": "dft", "known_error": "On insulators without a U in our tests, it told rightly whether a magnet has a net moment or is an antiferromagnet in 124 of 135, missed measured ordered moments by 0.4 μB on average, and gave an order to 9 of 22 that really have none. Its competing phases and elements may have used any of our builds. Put on one zero, their energies agreed within 0.13 meV per atom in nine of ten, but about one magnetic run in fifty ended in another state."}, "notes": ["The moments are spins alone, and a site's is that within a sphere whose radius is about 0.4 of its atom's shortest bond.", "Another structure of this formula, one from our own calculations in space group P-1, lies 21 meV per atom below the crystal.", "Without a U, the gap in r²SCAN+rVV10 of a compound with moments on an open d shell can be several times too narrow."], "caution": "Some of these results are doubtful; see the notes after them.", "structure": {"cell": {"a": 11.972, "b": 5.321, "c": 6.045, "beta": 114.41}, "sites": [["Na", "4i", 0.1891, 0, 0.7576], ["Fe", "4g", 0, 0.2511, 0], ["S", "4i", 0.1394, 0, 0.2662], ["S", "4i", 0.4131, 0, 0.1781]], "relaxed_in": "r²SCAN+rVV10", "starting_structure": "a calculated one from the Materials Project"}, "values": {"magnetic_order": "antiferromagnetic", "kind_of_order_is_decided_in_this_method": true, "net_moment_μB_per_formula_unit": 0.0, "site_moments_μB": {"Fe": [3.18, -3.18]}, "list_of_orders": [{"order": "the ground state's order (spins opposed in all of the Fe–Fe pairs at 2.65 Å, all at 2.67 Å, all at 5.99 Å and none at 6.05 Å)", "energy_meV_per_magnetic_atom": -555}, {"order": "spins opposed in all of the Fe–Fe pairs at 2.65 Å, all at 2.67 Å, all at 5.99 Å and all at 6.05 Å", "energy_meV_per_magnetic_atom": -553}, {"order": "spins opposed in all of the Fe–Fe pairs at 2.65 Å, all at 2.67 Å, none at 5.99 Å and all at 6.05 Å", "energy_meV_per_magnetic_atom": -536}, {"order": "spins opposed in all of the Fe–Fe pairs at 2.65 Å, all at 2.67 Å, none at 5.99 Å and none at 6.05 Å", "energy_meV_per_magnetic_atom": -533}, {"order": "parallel spins", "energy_meV_per_magnetic_atom": 0}]}, "ground_state": {"method": "r²SCAN+rVV10", "program": "dft", "energy_above_hull_meV_per_atom": 45}, "notes_on_the_results": {"notes": ["By their coarse meshes of k-points, the list's energies can be several meV off.", "In a separate calculation of its elastic constants at 0 K, a strain lowered the structure's energy, so it came out mechanically unstable. These values are for it undistorted.", "The crystal's relaxation began in space group I222 with 8 atoms in the primitive cell, and didn't keep that symmetry.", "Spins are opposed in all of the Fe–Fe pairs at 2.65 Å and in all at 2.67 Å. The spins form alternating (110) layers, 2.4 Å apart.", "This is the lowest state found from 40 collinear starts. The list's distances and energies, per Fe, are from rougher runs with fewer k-points, on one structure close to the final one. With the two compared states relaxed and with the full k-points, this state lies 530 meV per Fe below parallel spins. The comparison of the orders leaves out another run of the search, which is ferrimagnetic, with a net 0.0 μB per formula unit, and lies 118 meV per Fe above this state. The list leaves out further states, from −195 up. In the list, the state at 0 is a metal.", "Parallel spins stay a metal, where this order has a gap. They may have missed a filling of the orbitals that would give them one too, so the difference between the two may not be a coupling of the spins.", "Parallel spins gain 172 meV per Fe by a distortion that changes the crystal's symmetry, to which an opposed order led, and the comparison allows for that."]}}